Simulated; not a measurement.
{"formula": "BiTiS3", "space_group": "Pnma", "property": "plasma frequency and Fermi velocity", "method": {"name": "r²SCAN+rVV10", "program": "The DFT code and BoltzTraP2 26.3.1", "known_error": "In our tests on 28 metals, its plasma frequencies missed the measured ones by 13% in the median and were mostly too high, most of all in the magnets Fe and FeSn, at 1.7 and 2.6 times the measured."}, "notes": ["BoltzTraP2 interpolated the bands from 600 irreducible k-points. The sums over the Fermi surface are at 300 K, without spin–orbit coupling. The plasma frequency is Drude's, unscreened. All electrons are taken to have one mean free path λ, which isn't calculated. Correlations that make electrons heavier are left out.", "These are the figures of the magnetic order that is given, and can change much with that order.", "The remaining notes are on the crystal's structure and ground state.", "Without a U, r²SCAN+rVV10 can turn an insulating sulfide or selenide with moments into a metal, as r²SCAN did GaV₄S₈ in our tests, though most such metals had no gap in HSE06 either.", "r²SCAN+rVV10 can give a metal moments that are too large, or that the real one lacks, and can choose the wrong order."], "caution": "Some of these results are doubtful; see the notes after them.", "values": {"plasma_frequency_eV": 0.71, "rms_fermi_velocity_1e5_m_per_s": 1.37, "resistivity_times_mean_free_path_1e-16_ohm_m2": 155, "lowest_plasma_frequency_eV": 0.47, "highest_plasma_frequency_eV": 1.02, "resistivity_times_mean_free_path_along_best_axis_1e-16_ohm_m2": 87.4, "resistivity_times_mean_free_path_along_worst_axis_1e-16_ohm_m2": 262, "spin_polarisation_of_current_percent": 98}, "structure": {"cell": {"a": 8.617, "b": 3.69, "c": 13.429}, "sites": [["Bi", "4c", 0.0094, 0.25, 0.1583], ["Ti", "4c", 0.1378, 0.25, 0.5412], ["S", "4c", 0.0083, 0.25, 0.3846], ["S", "4c", 0.1722, 0.25, 0.9879], ["S", "4c", 0.2869, 0.25, 0.7045]], "relaxed_in": "r²SCAN+rVV10", "starting_structure": "a calculated one from the Alexandria database"}, "ground_state": {"method": "r²SCAN+rVV10", "program": "dft", "energy_above_hull_meV_per_atom": 36, "magnetic_order": "ferromagnetic", "kind_of_order_is_decided_in_this_method": false}, "notes_on_the_results": {"notes": ["The plasma frequency is 1.02 eV along b, 0.49 along c and 0.47 along a, with a root mean square of 0.71.", "The resistivity times λ is 87.4 × 10⁻¹⁶ Ω m² along b, 241 along c and 262 along a, with a harmonic mean of 155.", "The mean plasma frequency is 0.70 eV for the majority spin and 0.07 eV for the minority spin, which add in squares. In these sums the two spins have 0.21 and 0.00 states per eV and atom. With one relaxation time, the current's spin polarisation is 98%, in favour of the majority spin.", "In this method it has few carriers, whose number rests on a slight overlap of the bands, so these figures are only rough.", "The remaining notes are on the crystal's structure and ground state.", "The magnetic order is undecided, since the lowest states are too close to rank with confidence."]}, "run_times": {"this_property": ["r²SCAN+rVV10 single point with band energies, 8 runs (20 atoms, 224 k-points, spin-polarised): from 46 s (bands at 44 k-points) to 1.7 min (bands at 320 k-points) on 16 vCPUs (AMD EPYC), summing to 9.7 min.", "BoltzTraP2, band interpolation and Boltzmann transport, 4 runs (20 atoms, 12 bands): from 2 s (44 irreducible k-points) to 4 s (600 irreducible k-points) on 4 vCPUs (AMD EPYC), summing to 12 s.", "Together these used 2.6 vCPU-hours."]}}